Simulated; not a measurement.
{"formula": "UWB4", "space_group": "Pbam", "property": "electric field gradients and quadrupole couplings", "method": {"name": "r²SCAN", "program": "dft", "known_error": "In our tests on 74 crystals, none a known magnet or with a U, 83 quadrupole couplings lay typically 10% from the measured ones, but small ones can be far off, and in four salts with nearly degenerate d orbitals Fe's Mössbauer splittings were mostly 1.6 to 3 times too large."}, "notes": ["The gradients are for atoms at rest. Vzz is the tensor's principal value of largest size. A coupling is the size of eQVzz/h, for the isotope's tabulated quadrupole moment Q (Stone, IAEA, INDC(NDS)-0833, 2021). A site's number counts its element's sites in the structure's order.", "Spin–orbit coupling is left out, which can move the gradients at and beside U and W. In our tests it moved some heavy elements' by next to nothing, and Bi's in Bi₂Se₃ by over half.", "We haven't compared a gradient at W with measurement, so the known error doesn't cover it.", "The gradients are those of the magnetic state, whose order, uneven filling of the orbitals or slight distortion can give a site a gradient or an asymmetry that the structure's symmetry forbids. Where it makes a site's atoms differ, the largest is given. An NQR line leaves out the hyperfine field of that order, which would split it.", "The remaining notes are on the crystal's structure and ground state.", "A partly filled 5f shell has several states in r²SCAN, and a calculation can end in one that is up to 0.1 eV per atom above the lowest, with another gap and another ranking of the magnetic orders. In our tests, r²SCAN's volumes for metals with moments on uranium ran from 4% too small to 7% too large.", "DFT can miss strong correlation in the 5f bands of uranium, so the real states at the Fermi level may be quite different.", "r²SCAN can give a metal moments that are too large, or that the real one lacks, and can choose the wrong order."], "caution": "Some of these results are doubtful; see the notes after them.", "values": {"sites": {"U": {"Vzz_1e21_V_per_m2": null}, "W": {"Vzz_1e21_V_per_m2": 8.98, "asymmetry": 0.89}, "B1": {"Vzz_1e21_V_per_m2": -0.4, "asymmetry": 0.56, "Vzz_axis": "at 21° to its shortest bond (to B)", "isotope": "11B", "quadrupole_coupling_size_MHz": 0.389, "highest_NQR_line_MHz": 0.204}, "B2": {"Vzz_1e21_V_per_m2": 0.37, "asymmetry": 0.18, "Vzz_axis": "along c", "isotope": "11B", "quadrupole_coupling_size_MHz": 0.365, "highest_NQR_line_MHz": 0.183}, "B3": {"Vzz_1e21_V_per_m2": -0.41, "asymmetry": 0.27, "Vzz_axis": "at 20° to its shortest bond (to B)", "isotope": "11B", "quadrupole_coupling_size_MHz": 0.406, "highest_NQR_line_MHz": 0.205}, "B4": {"Vzz_1e21_V_per_m2": 0.56, "asymmetry": 0.1, "Vzz_axis": "at 89° to its shortest bond (to B)", "isotope": "11B", "quadrupole_coupling_size_MHz": 0.551, "highest_NQR_line_MHz": 0.276}}}, "structure": {"cell": {"a": 5.976, "b": 11.595, "c": 3.664}, "sites": [["U", "4g", 0.1277, 0.1501, 0], ["W", "4g", 0.1341, 0.4104, 0], ["B", "4h", 0.0258, 0.6928, 0.5], ["B", "4h", 0.1159, 0.5472, 0.5], ["B", "4h", 0.1331, 0.967, 0.5], ["B", "4h", 0.2119, 0.8118, 0.5]], "relaxed_in": "r²SCAN", "starting_structure": "a calculated one from the Materials Project"}, "ground_state": {"method": "r²SCAN", "program": "dft", "energy_above_hull_meV_per_atom": 0, "magnetic_order": "antiferromagnetic"}, "notes_on_the_results": {"notes": ["In 10²¹ V/m², Vzz comes out as −9.92 (asymmetry 0.37) at U. That isn't given as a value, since the f shell may be partly filled, and this calculation can't be relied on for which of its orbitals are filled.", "By Löwdin's projections, B1's p orbital along the axis of Vzz holds 0.85 electrons, and the two across it 0.83 each on average; B3's p orbital along the axis of Vzz holds 0.85 electrons, and the two across it 0.83 each on average; B4's p orbital along the axis of Vzz holds 0.77 electrons, and the two across it 0.87 each on average. These counts move charge from anions to cations, so they compare only between sites with like neighbours, and to about 0.03 electron. In our tests an imbalance of under 0.2 electron followed the gradient poorly.", "At W, a coarser mesh of k-points may change the gradient by up to a quarter, or by 0.04 × 10²¹ V/m² where it is small.", "Where the asymmetry is near 1, Vzz's sign and axis say little.", "The remaining notes are on the crystal's structure and ground state.", "The ground state's moments on uranium are the spins alone, without the orbital moments that spin–orbit coupling brings. The real moments on uranium, and their order, may be quite different, and in many such metals they vanish."]}, "run_times": {"this_property": ["r²SCAN single point with electric field gradients, 2 runs (48 atoms, spin-polarised): 1.8 min (108 k-points) and 2.5 min (210 k-points) on 16 vCPUs (AMD EPYC).", "r²SCAN single point (48 atoms, 180 k-points, spin-polarised): 2.1 min on 16 vCPUs (AMD EPYC).", "Together these used 1.7 vCPU-hours."]}}